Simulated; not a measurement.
{"formula": "SrPtGe", "space_group": "P2_13", "property": "dilute substitutional solute", "of": {"solute": "Ga"}, "method": {"name": "r²SCAN supercell, relaxed in a fixed cell and corrected for its strain", "program": "dft", "known_error": "In pure non-magnetic metals, plain r²SCAN missed 22 measured heats of solution by 0.13 eV on average and up to 0.5, 32 changes of volume by 0.6 Å³ and up to 3.8, with transition metals' the worst, and 18 bindings with a vacancy by 0.07 eV and up to 0.2, and all three heats at saturation were 0.3 to 0.7 eV too high; no compound was checked."}, "notes": ["One atom of Ga took the place of one of Ge or Pt or Sr in a supercell of 48 atoms that repeats every 11.5 Å, and the atoms were relaxed in the fixed cell. Each of three unlike sites was calculated.", "The values leave out spin–orbit coupling."], "caution": "Some of these results are doubtful; see the notes after them.", "values": {"replaces": "Ge", "heat_of_solution_from_its_element_eV": -0.95, "chemical_potential_of_the_replaced_atom_for_that_heat_from_its_element_eV": -1.19, "heat_of_solution_at_saturation_eV": 0.01, "change_of_volume_Å3_per_solute_atom": 2.4}, "structure": {"cell": {"a": 6.627}, "sites": [["Sr", "4a", 0.1176, 0.1176, 0.1176], ["Pt", "4a", 0.8336, 0.8336, 0.8336], ["Ge", "4a", 0.4156, 0.4156, 0.4156]], "relaxed_in": "r²SCAN", "starting_structure": "a calculated one from the Materials Project"}, "ground_state": {"method": "r²SCAN", "program": "dft", "energy_above_hull_meV_per_atom": 0, "magnetic_order": "none"}, "notes_on_the_results": {"notes": ["Its heat of solution on Ge is −0.95 eV, counted from α-Ga (space group Cmce), so dissolving it gives off heat. That is for the growth of the host that favours the solute most, with a chemical potential, counted from the element at 0 K, of −1.19 eV for Ge, in equilibrium with solid SrPt (structure by analogy). The heat would be 0.25 eV on Pt and 1.29 eV on Sr, in the growth that favours each. So those differences needn't be site preferences. The Ga prefers the site of Ge to that of Pt by 1.38 eV where the host is grown poorest in Ge, the site of Ge to that of Pt by 0.95 eV where it is poorest in Pt, and the site of Ge to that of Pt by 0.61 eV where it is poorest in Sr. At saturation the heat on Ge is 0.01 eV, with chemical potentials, counted from the elements at 0 K, of −0.53 eV for Ga and −0.76 eV for Ge, in equilibrium with solid SrPtGa from Alexandria. That heat depends on how stable solid SrPtGa really is, for which only a predicted structure was used. With little or no cost even then, it may dissolve far beyond the dilute limit, or form a compound that isn't listed.", "With the Ga on Ge, relaxing moves the nearest atoms: 3 Pt by 0.03 Å outwards. The Ga ends 0.06 Å off the site, and as nearest neighbours has 3 Pt at 2.43 Å. By the cell's stress and the host's bulk modulus, each atom of Ga would swell the crystal by 2.4 Å³, or 10% of a mean atom's volume. This state has no moments, and no run started with one on the solute.", "On Pt the Ga would change the volume by +2.4 Å³, and has 3 Ge at 2.49 Å. On Sr it would change the volume by −5.8 Å³, ends 0.96 Å off the site, and has 3 Pt at 2.63 to 2.68 Å and 1 Ge at 3.09 Å.", "No site between the atoms was calculated. Each cell was relaxed again after the Ga had been pushed 0.3 Å off its place, so that no symmetry could hold it. That lowered the cell's energy by 0.04 eV for the lone Ga on Sr, and the results above are for that form. A lower form may still have been missed. Zero-point motion and the entropy of vibrations are left out."]}, "run_times": {"this_property": ["Choice of a supercell: 2 s on 16 vCPUs (AMD EPYC).", "r²SCAN single point, 3 runs (12 atoms, 500 k-points): 26 to 28 s each on 4 vCPUs (AMD EPYC), summing to 82 s.", "r²SCAN single point, 8 runs (48 atoms): from 57 s (3×3×3 k-mesh, spin-polarised) to 3.9 min (5×5×5 k-mesh) on 16 vCPUs (AMD EPYC), summing to 15 min.", "r²SCAN relaxation in a fixed cell, 10 runs (48 atoms, 3×3×3 k-mesh): from 35 s (4 steps) to 2.5 min (7 steps) on 16 vCPUs (AMD EPYC), summing to 13 min.", "Together these used 7.4 vCPU-hours.", "Its runs, timed or not, include those on the perfect crystal, but not any shared ones behind its elements' energies and its competing phases."]}}